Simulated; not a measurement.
{"formula": "Pb2YInS5", "space_group": "Cmc2_1", "property": "electric field gradients and quadrupole couplings", "method": {"name": "r²SCAN+rVV10", "program": "dft", "known_error": "In our tests on 74 crystals, 83 quadrupole couplings of various elements lay typically 10% from the measured ones, and within 25% four times in five, though small ones can be far off."}, "notes": ["The gradients are for atoms at rest. Vzz is the tensor's principal value of largest size. A coupling is the size of eQVzz/h, for the isotope's tabulated quadrupole moment Q (Stone, IAEA, INDC(NDS)-0833, 2021). A site's number counts its element's sites in the structure's order.", "Spin–orbit coupling is left out, which can move the gradients at and beside Pb and In. In our tests it moved some heavy elements' by next to nothing, and Bi's in Bi₂Se₃ by over half.", "We haven't compared a gradient at Pb1 and Pb2 with measurement, so the known error doesn't cover it.", "The remaining notes are on the crystal's structure and ground state.", "Without spin–orbit coupling, the gap in r²SCAN+rVV10 of a compound of Pb, Bi or Po can be far wider than the real one, as it is in PbTe and Bi₂Te₃.", "With spin–orbit coupling a gap in r²SCAN+rVV10 is usually too narrow, so it needn't be nearer the real one than the gap without."], "caution": "Some of these results are doubtful; see the notes after them.", "structure": {"cell": {"a": 3.985, "b": 17.372, "c": 12.707}, "sites": [["Pb", "4a", 0, 0.1206, 0], ["Pb", "4a", 0, 0.1322, 0.3595], ["Y", "4a", 0, 0.2096, 0.6498], ["In", "4a", 0, 0.4568, 0.2294], ["S", "4a", 0, 0.048, 0.6145], ["S", "4a", 0, 0.2857, 1.0027], ["S", "4a", 0, 0.3158, 0.2936], ["S", "4a", 0, 0.3641, 0.6575], ["S", "4a", 0, 0.4836, 0.8998]], "relaxed_in": "r²SCAN+rVV10", "starting_structure": "a calculated one from the Alexandria database"}, "values": {"sites": {"Pb1": {"Vzz_1e21_V_per_m2": -9.61, "asymmetry": 0.63}, "Pb2": {"Vzz_1e21_V_per_m2": 21.6, "asymmetry": 0.03}, "Y": {"Vzz_1e21_V_per_m2": 2.13, "asymmetry": 0.79}, "In": {"Vzz_1e21_V_per_m2": 10.9, "asymmetry": 0.93, "Vzz_axis": "towards a neighbouring S", "isotope": "115In", "quadrupole_coupling_size_MHz": 204, "highest_NQR_line_MHz": 31.5}, "S1": {"Vzz_1e21_V_per_m2": -8.04, "asymmetry": 0.72, "isotope": "33S", "quadrupole_coupling_size_MHz": 13.5, "highest_NQR_line_MHz": 7.31}, "S2": {"Vzz_1e21_V_per_m2": 3.16, "asymmetry": 0.84, "isotope": "33S", "quadrupole_coupling_size_MHz": 5.29, "highest_NQR_line_MHz": 2.94}, "S3": {"Vzz_1e21_V_per_m2": 6.46, "asymmetry": 0.1, "isotope": "33S", "quadrupole_coupling_size_MHz": 10.8, "highest_NQR_line_MHz": 5.43}, "S4": {"Vzz_1e21_V_per_m2": -6.32, "asymmetry": 0.25, "isotope": "33S", "quadrupole_coupling_size_MHz": 10.6, "highest_NQR_line_MHz": 5.36}, "S5": {"Vzz_1e21_V_per_m2": 6.92, "asymmetry": 0.02, "isotope": "33S", "quadrupole_coupling_size_MHz": 11.6, "highest_NQR_line_MHz": 5.81}}}, "ground_state": {"method": "r²SCAN+rVV10", "program": "dft", "energy_above_hull_meV_per_atom": 20, "magnetic_order": "none"}, "notes_on_the_results": {"notes": ["By Löwdin's projections, In's p orbital along the axis of Vzz holds 0.51 electrons, and the two across it 0.54 each on average. These counts move charge from anions to cations, so they compare only between sites with like neighbours, and to about 0.03 electron. In our tests an imbalance of under 0.2 electron followed the gradient poorly.", "Where the asymmetry is near 1, Vzz's sign and axis say little."]}, "run_times": {"this_property": ["r²SCAN+rVV10 single point with electric field gradients (18 atoms, 120 k-points): 17 s on 16 vCPUs (Intel Xeon).", "r²SCAN+rVV10 single point (18 atoms, 120 k-points): 66 s on 16 vCPUs (Intel Xeon).", "Together these used 22 vCPU-minutes."]}}